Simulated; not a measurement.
{"formula": "Hf3ZrO8", "space_group": "P-1", "property": "point defect", "of": {"defect": "Al on Hf's site", "site": ["Hf", "2i", 0.2236, 0.2084, 0.9794]}, "method": {"name": "r²SCAN supercell at one k-point, searched from several starting structures in PBEsol, corrected for its size, and set against HSE06's band edges", "program": "VASP 6.6.1, with our DFT code for the band edges and the permittivity, and pydefect 0.10.1 for the correction", "known_error": "Twenty-four acceptors' levels were 0.26 eV from measured ones on average, and mostly too deep, and localised holes were up to 0.8 eV too deep; formation energies were 0.5 eV off for Schottky and Frenkel pairs, nearly all in halides, and a like calculation of neutral oxygen vacancies was 0.8 eV off."}, "notes": ["Charges from +1 to −1 were calculated, in a supercell of 96 atoms whose images lie 10.6 Å apart. There, at one mean-value k-point, away from Γ, VASP relaxed nine defect structures with PBEsol, and then, with r²SCAN, the best at each charge that the defect held. A relaxation stops, often at its first step in the second functional, once it is predicted to gain under 4 meV more in the first or 8 meV in the second, and that gain is counted. One that runs out of steps may have up to 50 meV left. The size correction (after Kumagai and Oba) uses a static permittivity of 15 to 21 by axis. Of three sites it is on the one that is lowest at a charge of −1, by 0.04 and 0.06 eV in PBEsol. Its other charges were started only there, and on another site its levels may differ.", "The remaining notes are on the crystal's structure and ground state.", "The gap in r²SCAN is typically 20 to 30% too narrow, by our tests."], "caution": "Some of these results are doubtful; see the notes after them.", "values": {"host_band_gap_eV": 5.51, "stable_charges": [1, 0, -1], "transition_levels": [{"charges": "+1/0", "above_valence_band_eV": null, "below_conduction_band_eV": null}, {"charges": "0/-1", "above_valence_band_eV": 1.11, "below_conduction_band_eV": 4.4, "kind": "hole localised at the defect"}], "formation_energy_with_fermi_level_at_valence_band_top_eV": {"+1": 2.18, "0": 2.81, "-1": 3.92}, "formation_energy_with_fermi_level_in_mid_gap_eV": 1.17, "growth_for_these_energies": {"favours_the_defect": "most", "chemical_potentials_from_elements_at_0_K_eV": {"Al": -6.62, "Hf": -9.21}, "in_equilibrium_with": ["O₂ gas at 1000 K and 1 bar", "solid ZrO₂ from the Materials Project", "solid Al₂O₃ from the Materials Project"]}, "unpaired_electrons": {"+1": 0, "0": 1, "-1": 0}, "capture_of_a_carrier": {"charge_before": 0, "captures": "electron", "zero_phonon_line_eV": 4.4, "relaxation_energy_eV": 1.22, "mean_phonon_energy_meV": 53, "huang_rhys_factor": 23.2, "classical_barrier_to_nonradiative_capture_eV": 2.06, "emission_peak_if_radiative_eV": 3.17, "emission_width_at_300_K_eV": 0.68}}, "structure": {"cell": {"a": 5.124, "b": 5.304, "c": 10.385, "alpha": 89.94, "beta": 89.92, "gamma": 80.54}, "sites": [["Hf", "2i", 0.2232, 0.2082, 0.4791], ["Hf", "2i", 0.2236, 0.2084, 0.9794], ["Hf", "2i", 0.2244, 0.7089, 0.7712], ["Zr", "2i", 0.224, 0.7088, 0.2711], ["O", "2i", 0.0497, 0.9791, 0.1281], ["O", "2i", 0.0504, 0.4769, 0.1206], ["O", "2i", 0.0526, 0.9777, 0.6284], ["O", "2i", 0.0536, 0.4797, 0.6207], ["O", "2i", 0.4289, 0.3458, 0.8335], ["O", "2i", 0.4303, 0.342, 0.3333], ["O", "2i", 0.4306, 0.844, 0.4175], ["O", "2i", 0.4314, 0.8451, 0.9164]], "relaxed_in": "r²SCAN", "starting_structure": "an ordered model of a disordered alloy, made by putting other elements into a structure from the Materials Project or the Crystallography Open Database and relaxing it with the learned potential PET-OMat"}, "ground_state": {"method": "r²SCAN", "program": "our DFT code", "energy_above_hull_meV_per_atom": 0, "magnetic_order": "none"}, "notes_on_the_results": {"notes": ["Aligned by the mean electrostatic potential, HSE06's valence-band top lies 0.69 eV below r²SCAN's, and its conduction-band bottom 0.42 eV above r²SCAN's, whose gap is 4.40 eV with the supercell's settings. These values leave out spin–orbit coupling, which hardly changes the ground state's gap. Unless it is said below, a deep level stays put while those edges move, so its depth changes by that edge's shift.", "The level (+1/0) isn't settled, since if the localised hole comes out too deep, it comes out too near the valence band. The crossing (+1/−1) doesn't depend on that, and lies 0.87 eV above the valence-band top. At the level (0/−1) the hole is localised on a single O (one with 1 Al, 1 Hf and 1 Zr neighbours). Its energy is taken from the orbital that it empties, in the distorted cell with that orbital filled, since r²SCAN would spread it out, and moves with the valence-band top from r²SCAN to HSE06.", "At a charge of −1, it has 6 O at 1.87 to 2.19 Å, where Hf had 7 O at 2.04 to 2.25 Å (of which 1 O is now 2.79 Å away). At a charge of +1, it has 6 O at 1.87 to 2.24 Å, where Hf had 7 O at 2.04 to 2.25 Å (of which 1 O is now 2.62 Å away), and lies 0.4 Å off the site, and one O atom has moved 0.9 Å off its site. At a charge of 0 the defect has the localised hole. 77% of its orbital is on one O. The O's bond to Al, of 1.93 Å, lengthens by 0.11 Å, its bond to Zr, of 2.11 Å, lengthens by 0.23 Å, and its bond to Hf, of 2.13 Å, lengthens by 0.14 Å.", "At a charge of 0 the defect can capture an electron from the conduction-band bottom, which frees 4.40 eV. The atoms then move, by 2.6 amu^½ Å in mass-weighted distance, and give 1.22 eV to phonons, so the emission peaks at 3.17 eV. Of that relaxation, 0.31 eV is the correction for the cell's size, mostly for the ions' polarisation beyond it. The motion and its forces are only those within the cell. By the forces that set off that motion, the phonons' mean energy is 53 meV, and so the Huang–Rhys factor is 23. That makes the band 0.60 eV wide at half its height in the cold, and 0.68 eV at 300 K. The two states' parabolas cross 2.1 eV up, which is the classical barrier to capture without light. Any error in HSE06's gap passes into these energies. Stiff modes rule the phonons' mean energy, so the Huang–Rhys factor is a lower bound. The electron is taken from its band's edge, though by this method it first traps itself in this crystal, by 0.29 eV, which would lower the zero-phonon line by as much. In our tests in GaN, this method's emission peaks were 0.15 to 0.9 eV too low.", "By this method a hole also traps itself in the perfect crystal, by 0.39 eV, so no more than the rest of its depth binds it to the defect.", "These numbers aren't settled, and are only for information. Counted from the valence-band top, the runs put the level (+1/0) at 0.63 eV.", "O₂ is taken as no richer than at 1000 K and 1 bar, and all else is at 0 K. With the Fermi level less than 1.59 eV below the conduction-band bottom its energy is below zero, so it would form until it had pushed the Fermi level back.", "The charge 0 is stable by only 0.24 eV, which is within this method's error, so it may not be stable at all. This Al has no valence electron left to give once the defect's charge is −1, so at +1 the further holes are on the host's atoms, some of which may have formed a new bond. Only the nearest neighbours are listed, so longer bonds may be left out. HSE06 often makes so wide a gap too narrow, by a few tenths of an eV or, in the widest, by over 2 eV, so levels may lie further from one edge or both than is given, and one just inside the true gap may be missed. The edges' error also passes into the formation energies of charged states, and of those with a shallow or localised carrier."]}, "run_times": {"this_property": ["Our DFT code, r²SCAN single point (24 atoms, 40 k-points): 18 s on 4 vCPUs (AMD EPYC).", "Our DFT code, HSE06 single point with band energies (24 atoms, 18 k-points, bands at 2 k-points): 1.8 min on 16 vCPUs (AMD EPYC).", "Our DFT code, r²SCAN single point with band energies (24 atoms, 72 k-points, bands at 4 k-points): 12 s on 16 vCPUs (AMD EPYC).", "Our DFT code, r²SCAN DFPT Γ-point phonons, permittivity and Born charges with their ground state (24 atoms, 40 k-points, further k-points of its own for the field's response): 94 s on 16 vCPUs (AMD EPYC).", "pydefect, finite-size charge corrections, 18 runs: 2 to 4 s each on 4 vCPUs (AMD EPYC), summing to 52 s.", "Its runs, timed or not, include those on the perfect crystal, and any on an element, but not those behind its hull of competing phases."]}}